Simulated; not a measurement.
{"formula": "Hg2SIBr", "space_group": "C2/m", "property": "Bader charges", "method": {"name": "r²SCAN+rVV10, with Bader's analysis of the density", "program": "our DFT code", "known_error": "In our tests on over 100 crystals, our DFT code's and VASP's mean charges of an element differed by 0.01 e in the median, and by about 0.3 e at most, in perchlorates, where our DFT code's match a calculation with all the electrons."}, "notes": ["Sites are numbered by element in the order of the structure's list, and are given only where an element's atoms differ by 0.05 e or more.", "A Bader charge is not an oxidation state: in a salt it's usually smaller, and in an alloy it also counts how the atoms share the space.", "Our own script averages the atoms' charges, and gives any maximum of the density on a bond between two like atoms of a non-metal or metalloid to those atoms.", "The values leave out spin–orbit coupling.", "The remaining notes are on the crystal's structure and ground state.", "The gap in r²SCAN+rVV10 is typically 20 to 30% too narrow, by our tests."], "structure": {"cell": {"a": 13.603, "b": 4.251, "c": 11.567, "beta": 111.76}, "sites": [["Hg", "4i", 0.0611, 0, 0.3642], ["Hg", "4i", 0.3448, 0, 0.1534], ["S", "4i", 0.4684, 0, 0.7589], ["I", "4i", 0.1783, 0, 0.6177], ["Br", "4i", 0.1486, 0, 0.054]], "relaxed_in": "r²SCAN+rVV10", "starting_structure": "a calculated one from the Alexandria database"}, "values": {"mean_charges_e": {"Hg": 0.58, "S": -0.44, "I": -0.34, "Br": -0.38}, "charges_of_unlike_sites_e": {"Hg1": 0.55, "Hg2": 0.61}, "mean_basin_volumes_Å3": {"Hg": 25.2, "S": 26.4, "I": 43.4, "Br": 34.9}}, "ground_state": {"method": "r²SCAN+rVV10", "program": "our DFT code", "energy_above_hull_meV_per_atom": 55, "magnetic_order": "none"}, "run_times": {"this_property": ["Our DFT code, r²SCAN+rVV10 single point with Bader charges (10 atoms, 144 k-points): 8 s on 16 vCPUs (Intel Xeon)."]}}